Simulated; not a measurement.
{"reaction": "Cd(OiPr)2 → Cd(OiPr) + OiPr", "what": "Loss of OiPr from diisopropoxocadmium as a radical, in the gas", "ligands": {"OiPr": "isopropoxo"}, "about": "Each species is calculated as one uncharged molecule in vacuum, in its lowest form found, whatever its form in a real solid, liquid or vapour. Molecules are chosen to fill series, and some have never been made.", "series": ["Loss of OiPr from M(OiPr)2 as a radical, in the gas", "Loss of X from CdX2 as a radical, in the gas"], "method": {"program": "The DFT code, in Gaussian basis sets, with all electrons and scalar relativity (X2C).", "structures": "Shapes, conformers and spins were searched with the learned potential OrbMol-v2. The lowest few of each spin were then relaxed in PBE0-D3(BJ), which also gave the harmonic vibrations. That used x2c-TZVPPall on C and H, and the energies' basis on other atoms.", "energies": "Single points on those structures, each with a search for lower electronic states, in x2c-TZVPPall (quadruple zeta from K on) with added diffuse functions, and with no counterpoise correction. Open shells are unrestricted, and so is a singlet where that lowers it. Each species has the spin that is lowest in ωB97M-V, which is the main method. ωB97M(2) is a double hybrid.", "CCSD(T)": "On restricted Hartree–Fock orbitals, in x2c-TZVPPall, plus MP2's change on going to x2c-QZVPPall with added diffuse functions. Hf to Hg instead have cc-pwCVTZ-PP and cc-pwCVQZ-PP, with core potentials. The valence is correlated, with any shells just under it, and the rest is frozen. It isn't extrapolated to a complete basis.", "thermal_terms": "An ideal gas at 1 bar, of rigid rotors with PBE0-D3(BJ)'s unscaled harmonic vibrations. The entropy of modes under about 100 cm⁻¹ is damped by Grimme's formula. Only one conformer counts, so entropies and free energies of floppy molecules are rough. All the methods share these terms, and the spin–orbit shift.", "charges_and_bond_orders": "Intrinsic charges and spin populations come from the DFT code's own form of intrinsic atomic orbitals, and bond orders are Wiberg–Mayer indices in similar orbitals.", "spin_orbit_coupling": "Its shift is that of self-consistent two-component PBE0, in a triple-zeta basis with spin–orbit core potentials on heavy atoms. A light degenerate radical has its first-order lowering instead, and a free F, Cl or Br atom has its hydride's shift plus that lowering (an atom's from the DFT code's built-in PBE atom)."}, "check_against_measurements": "This reaction counts as unchecked, as the check had too few cases like it. On 36 measured main-group bond enthalpies (nearly all to H, halogens or alkyls, and none of them to Ga or In), ωB97M-V is off by a mean of 10 kJ/mol (3.1%), and passes the marks that were set beforehand.", "check_of_the_search": "Of 139 random reactions that were searched again, with 2.5 times the effort and other random starts, 0 of 263 species and 2 of 32 saddles came out over 4 kJ/mol lower. The largest fall in a barrier was 41 kJ/mol (13%). The reaction enthalpies moved by a mean of 0.1 kJ/mol (0.04%). That leaves out 1 whose repeat hadn't ended.", "products_less_reactants": {"enthalpy_at_298_K_kJ_per_mol": {"ωB97M-V": 292.9, "PBE0-D3(BJ)": 271.9, "r²SCAN-D4": 270.1, "ωB97M(2)": 295.7, "CCSD(T)": 300.3}, "agreement": "The 5 values agree on its sign. They span 30 kJ/mol, or 10% of ωB97M-V's.", "its_parts_kJ_per_mol": {"ωB97M-V electronic energy": 302.2, "spin–orbit shift": 0.2, "PBE0-D3(BJ) zero-point energy": -9.5, "heating to 298 K": 0.1}, "PBE0-D3(BJ)_entropy_at_298_K_J_per_mol_K": 185, "ωB97M-V_Gibbs_energy_at_1_bar_kJ_per_mol": {"298 K": 238, "500 K": 197, "700 K": 157}, "D3(BJ)_dispersion's_part_of_PBE0's_value_kJ_per_mol": 10.8}, "the_broken_bond_in_PBE0-D3(BJ)": {"ligand": "OiPr", "distances_Å": {"Cd–O": 1.969}, "bond_order": 0.48, "relaxed_force_constant_N_per_m": 274, "ligand's_intrinsic_charge_e": -0.67, "ligand's_Bader_charge_e": -0.58, "electronic_energy_to_part_the_unrelaxed_fragments_kJ_per_mol": 291, "their_relaxation_afterwards_kJ_per_mol": {"the rest": -6, "the ligand": -4}}, "ceilings_on_the_rate": {"method": "A rough ceiling, as no path was searched: the equilibrium constant, times the rate at which the two products would rejoin if every collision of hard spheres 5 Å across did so, and at most kT/h. A barrier to rejoining, a change of spin or the need to line up makes the real rate lower, perhaps by powers of ten. It's the forward rate alone, in the high-pressure limit, so a small molecule at a reactor's pressure can be far slower, and a surface far faster. The rates aren't checked against measurements, and an error of 10 kJ/mol changes one 8-fold at 300 °C. The methods share their entropies, whose error can be tenfold too, and isn't in the spread.", "200 °C": {"log10_of_the_rate_per_s": {"ωB97M-V": -12.6, "PBE0-D3(BJ)": -10.3, "r²SCAN-D4": -10.1, "ωB97M(2)": -12.9, "CCSD(T)": -13.4}, "spread_across_methods_in_powers_of_ten": 3.3, "in_ωB97M-V": {"set_by": "the products' parting", "ΔH_kJ_per_mol": 291, "log10_of_the_prefactor_of_exp(−ΔH/RT)_per_s": 19.5}}, "300 °C": {"log10_of_the_rate_per_s": {"ωB97M-V": -6.9, "PBE0-D3(BJ)": -5.0, "r²SCAN-D4": -4.8, "ωB97M(2)": -7.2, "CCSD(T)": -7.6}, "spread_across_methods_in_powers_of_ten": 2.8, "in_ωB97M-V": {"set_by": "the products' parting", "ΔH_kJ_per_mol": 290, "log10_of_the_prefactor_of_exp(−ΔH/RT)_per_s": 19.5}}, "400 °C": {"log10_of_the_rate_per_s": {"ωB97M-V": -2.9, "PBE0-D3(BJ)": -1.3, "r²SCAN-D4": -1.1, "ωB97M(2)": -3.1, "CCSD(T)": -3.5}, "spread_across_methods_in_powers_of_ten": 2.3, "in_ωB97M-V": {"set_by": "the products' parting", "ΔH_kJ_per_mol": 289, "log10_of_the_prefactor_of_exp(−ΔH/RT)_per_s": 19.5}}}, "species": [{"species": "Cd(OiPr)2", "name": "diisopropoxocadmium", "formula": "C6H14CdO2", "spin": "singlet", "starts_relaxed": {"by the learned potential": 36, "by DFT, until clearly higher": 3}, "in_PBE0-D3(BJ)": {"bonds_to_the_centre": [{"ligand": "OiPr", "count": 2, "distances_Å": {"Cd–O": 1.969}, "bond_order": 0.48, "relaxed_force_constant_N_per_m": 274, "ligand's_intrinsic_charge_e": -0.67}], "angles_degrees": {"O–Cd–O": [173]}, "centre's_charge_e": {"intrinsic": 1.35, "Bader": 1.16}, "dipole_moment_D": 1.52, "highest_filled_level_eV": -7.17, "orbital_gap_eV": 6.13, "zero_point_energy_kJ_per_mol": 510.4, "entropy_at_298_K_J_per_mol_K": 470, "strongest_harmonic_infrared_bands_[cm⁻¹,km/mol]": [[1004, 120], [1193, 220], [3013, 128], [3097, 171], [3133, 77]], "atoms_Å": "Cd 0.000 0.000 0.000; C 0.705 -3.272 -0.322; C -0.050 -2.551 -1.426; C -1.552 -2.708 -1.261; O 0.328 -1.205 -1.522; H 1.780 -3.133 -0.444; H 0.415 -2.871 0.658; H 0.490 -4.343 -0.314; H 0.235 -3.009 -2.385; H -1.871 -2.297 -0.294; H -2.079 -2.171 -2.051; H -1.856 -3.757 -1.288; C 0.359 0.201 3.338; C 0.426 1.463 2.495; C 1.860 1.815 2.140; O -0.386 1.373 1.357; H -0.677 -0.048 3.568; H 0.803 -0.642 2.792; H 0.909 0.309 4.276; H 0.012 2.290 3.091; H 1.889 2.713 1.521; H 2.470 1.984 3.030; H 2.323 0.994 1.576"}}, {"species": "Cd(OiPr)", "name": "isopropoxocadmium", "formula": "C3H7CdO", "spin": "doublet", "⟨S²⟩_in_ωB97M-V": 0.758, "starts_relaxed": {"by the learned potential": 24, "by DFT, until clearly higher": 2}, "in_PBE0-D3(BJ)": {"bonds_to_the_centre": [{"ligand": "OiPr", "count": 1, "distances_Å": {"Cd–O": 2.068}, "bond_order": 0.5, "relaxed_force_constant_N_per_m": 151, "ligand's_intrinsic_charge_e": -0.68}], "centre's_charge_e": {"intrinsic": 0.68, "Bader": 0.55}, "centre's_intrinsic_spin_population": 0.67, "dipole_moment_D": 1.54, "highest_filled_level_eV": -5.9, "orbital_gap_eV": 2.73, "zero_point_energy_kJ_per_mol": 252.9, "entropy_at_298_K_J_per_mol_K": 355, "strongest_harmonic_infrared_bands_[cm⁻¹,km/mol]": [[1196, 72], [1319, 70], [3014, 30], [3098, 80], [3132, 41]], "atoms_Å": "Cd 0.000 0.000 0.000; C -0.223 -2.659 -2.194; C -1.433 -1.762 -1.982; C -2.370 -2.334 -0.929; O -1.074 -0.444 -1.711; H 0.334 -2.762 -1.255; H -0.512 -3.661 -2.521; H 0.443 -2.226 -2.941; H -1.989 -1.724 -2.935; H -3.223 -1.671 -0.781; H -1.842 -2.433 0.027; H -2.739 -3.324 -1.208"}}, {"species": "OiPr", "name": "isopropoxyl radical", "formula": "C3H7O", "smiles": "CC(C)[O]", "spin": "doublet", "⟨S²⟩_in_ωB97M-V": 0.754}], "run_times": ["search over shapes, conformers and spins, with the learned potential OrbMol-v2, 3 runs (11 to 23 atoms): 14 to 105 s each on 4 vCPUs (AMD EPYC).", "PBE0-D3(BJ) relaxations and vibrations, in the DFT code (23 atoms): 503 s on 8 vCPUs (AMD EPYC).", "single points in four functionals, with PBE0's charges and bond orders, in the DFT code (23 atoms): 176 s on 8 vCPUs (AMD EPYC).", "PBE0-D3(BJ) relaxations and vibrations, in the DFT code, 2 runs (11 to 12 atoms): 35 to 309 s each on 4 vCPUs (AMD EPYC).", "single points in four functionals, with PBE0's charges and bond orders, in the DFT code, 2 runs (11 to 12 atoms): 49 to 115 s each on 4 vCPUs (AMD EPYC).", "PBE0 single points without and with spin–orbit coupling, in the DFT code (23 atoms): 20 s on 8 vCPUs (AMD EPYC).", "CCSD(T) in a triple-zeta basis, and MP2 in a quadruple-zeta one, in the DFT code (23 atoms): 28 s on one H200.", "PBE0 single points without and with spin–orbit coupling, in the DFT code, 2 runs (11 to 12 atoms): 33 to 68 s each on 4 vCPUs (AMD EPYC).", "CCSD(T) in a triple-zeta basis, and MP2 in a quadruple-zeta one, in the DFT code (12 atoms): 427 s on 16 vCPUs (AMD EPYC).", "CCSD(T) in a triple-zeta basis, and MP2 in a quadruple-zeta one, in the DFT code (11 atoms): 95 s on 8 vCPUs (AMD EPYC).", "PBE0-D3(BJ) single points of the two unrelaxed fragments, in the DFT code (12 atoms): 10 s on 8 vCPUs (AMD EPYC)."]}